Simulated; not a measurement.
{"formula": "SrCo(SO4)2", "space_group": "R-3", "property": "band gap and magnetic moments under pressure", "method": {"name": "r²SCAN+U (U = 2.3 eV on Co), from cells of slightly less and more volume with the shape and atoms relaxed, at 0 K", "program": "dft", "known_error": "In our tests of r²SCAN on nine mostly stiff crystals without moments, the gap's dE/d ln V was on average 1.0 eV from the measured one and its dE/dP 7 meV per GPa, though a soft crystal's error per GPa can be many times that, and those tests say nothing of a magnet's slopes."}, "notes": ["The remaining notes are on the crystal's structure and ground state.", "In our tests on oxides, the gap in r²SCAN with a U missed measured ones by 0.5 eV on average, and was about as often too wide as too narrow.", "r²SCAN+U can choose the wrong magnetic order, or give one to a crystal that really has none."], "caution": "Some of these results are doubtful; see the notes after them.", "structure": {"cell": {"a": 4.8, "c": 21.202}, "sites": [["Sr", "3a", 0, 0, 0], ["Co", "3b", 0, 0, 0.5], ["S", "6c", 0, 0, 0.247], ["O", "6c", 0, 0, 0.317], ["O", "18f", 0.0037, 0.2957, 0.2258]], "relaxed_in": "r²SCAN+U (U = 2.3 eV on Co)", "starting_structure": "a calculated one from the Alexandria database"}, "values": {"gap_slope_with_pressure_meV_per_GPa": -0.2, "gap_slope_with_log_volume_eV": 0.02, "least_direct_gap_slope_with_log_volume_eV": 0.01, "log_moment_slope_with_log_volume": -0.01, "hydrostatic_bulk_modulus_GPa": 65.8}, "ground_state": {"method": "r²SCAN+U", "program": "dft", "energy_above_hull_meV_per_atom": 24, "band_gap_eV": 3.87, "magnetic_order": "ferromagnetic", "kind_of_order_is_decided_in_this_method": false}, "notes_on_the_results": {"notes": ["With 2% less and more volume (steps of 0.02 in ln V), and the shape and atoms relaxed, in the same magnetic order, the pressure changes by +1.40 and −1.23 GPa, which is a bulk modulus of 65.8 GPa. Each 1% of volume changes a by 0.23% and c by 0.54%.", "The r²SCAN+U gap changes by −1 meV when squeezed and by 0 meV when stretched, so dE/d ln V is 0.02 eV and dE/dP is −0.2 meV per GPa.", "The gap stays direct, so the least direct gap has nearly the same slope.", "The integral of the spin density's size, which is 0.25 μB per atom, changes by +0.01% when squeezed and by −0.01% when stretched, so d ln m/d ln V is −0.01. The net moment doesn't change.", "A slope of under 1 eV in the volume is within the method's error, so even its sign is unsure.", "The remaining notes are on the crystal's structure and ground state.", "The magnetic order is undecided, since the lowest states are too close to rank with confidence."]}, "run_times": {"this_property": ["r²SCAN+U relaxation in a fixed cell, 5 runs (12 atoms, 320 k-points, spin-polarised): from 11 s (1 step) to 25 s (5 steps) on 16 vCPUs (AMD EPYC), summing to 93 s.", "r²SCAN+U single point with band energies, 3 runs (12 atoms, 320 k-points, spin-polarised): from 11 s (bands at 52 k-points) to 14 s (bands at 51 k-points) on 16 vCPUs (AMD EPYC), summing to 37 s.", "Together these used 35 vCPU-minutes."]}}